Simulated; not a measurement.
{"formula": "CaMgSc4S8", "space_group": "R3m", "property": "relaxed structure and formation energy", "method": {"name": "r²SCAN", "program": "dft", "known_error": "On compounds other than oxides and halides in our tests, it missed measured formation enthalpies by 0.06 eV per atom and volumes by 1.6% on average. Its competing phases and elements may have used any of our builds. Put on one zero, their energies agreed within 0.13 meV per atom in nine of ten, but about one magnetic run in fifty ended in another state."}, "notes": ["A learned potential took the relaxation's first steps, and DFT finished it. No distortion of lower symmetry was looked for, except any that an order of spins or orbitals brings, so the crystal may be unstable against one.", "The hull is built from a list of measured and predicted phases of these elements, in the same method. Most of those were relaxed by a learned potential and then loosely by DFT, which in a few left the potential's cell as it was.", "In our tests the cohesive energies of 22 transition metals missed by 0.4 eV per atom on average, and a compound carries its elements' errors in proportion.", "A label such as Sc1 counts that element's sites, in the structure's order.", "Our list of phases has no other structure of this formula, so none was compared.", "The gap in r²SCAN is typically 20 to 30% too narrow, by our tests."], "structure": {"cell": {"a": 7.682, "c": 18.828}, "sites": [["Ca", "3a", 0, 0, 0], ["Mg", "3a", 0, 0, 0.3754], ["Sc", "3a", 0, 0, 0.7551], ["Sc", "9b", 0.1626, 0.8374, 0.2122], ["S", "3a", 0, 0, 0.1402], ["S", "3a", 0, 0, 0.6215], ["S", "9b", 0.1572, 0.8428, 0.464], ["S", "9b", 0.1854, 0.8146, 0.955]], "relaxed_in": "r²SCAN", "before_relaxation": {"source": "a calculated one from the Alexandria database", "space_group": "R3m", "cell": {"a": 7.697, "c": 18.933}, "sites": [["Ca", "3a", 0, 0, 0], ["Mg", "3a", 0, 0, 0.3751], ["Sc", "3a", 0, 0, 0.7548], ["Sc", "9b", 0.1627, 0.8373, 0.2119], ["S", "3a", 0, 0, 0.14], ["S", "3a", 0, 0, 0.6214], ["S", "9b", 0.1571, 0.8429, 0.4638], ["S", "9b", 0.1854, 0.8146, 0.9545]]}}, "values": {"formation_energy_eV_per_atom": -2.058, "energy_above_hull_meV_per_atom": 112, "cohesive_energy_eV_per_atom": 5.17, "band_gap_eV": 2.43, "gap_is_direct": true, "least_direct_gap_eV": 2.43, "density_g_per_cm3": 2.59, "volume_Å3_per_atom": 22.91, "magnetic_order": "none", "dimensions_of_bonding": 3, "is_polar": true, "nearest_neighbours_Å": {"Sc–S": 2.48, "Mg–S": 2.56, "Ca–S": 2.61}, "neighbours": {"Ca": "4 S (3 at 2.61 and 1 at 2.64 Å) [CaS₄ tetrahedron]", "Mg": "6 S (3 at 2.56 and 3 at 2.68 Å) [MgS₆ octahedron, angles 83 to 96°]", "Sc1": "4 S (3 at 2.48 and 1 at 2.52 Å) [ScS₄ tetrahedron]", "Sc2": "6 S at 2.52 to 2.68 Å [ScS₆ octahedron, angles 85 to 95°]", "S1": "3 Sc at 2.55 Å and 1 Ca at 2.64 Å", "S2": "4 Sc (1 at 2.52 and 3 at 2.68 Å)", "S3": "3 Sc (1 at 2.48 and 2 at 2.67 Å) and 1 Mg at 2.68 Å", "S4": "2 Sc at 2.52 Å, 1 Mg at 2.56 Å and 1 Ca at 2.61 Å"}, "shortest_distances_of_other_pairs_Å": {"Sc–Sc": 3.75, "Mg–Sc": 3.76}, "lowest_mixture_of_other_formulas": [{"formula": "CaSc2S4", "space_group": "Pnma", "share_of_atoms": 0.5, "formation_energy_eV_per_atom": -2.277, "structure_is_from": "the Materials Project"}, {"formula": "MgSc2S4", "space_group": "Fd-3m", "share_of_atoms": 0.5, "formation_energy_eV_per_atom": -2.062, "structure_is_from": "the Materials Project"}], "energy_above_that_mixture_meV_per_atom": 112}, "notes_on_the_results": {"notes": ["Through its 4 S, Ca shares corners with 3 Mg and 9 Sc. Through its 6 S, Mg shares edges with 6 Sc, and corners with 3 Ca and 3 Sc. Through its 4 S, Sc1 shares corners with 3 Mg and 9 Sc (Sc–S–Sc 122°). Through its 6 S, Sc2 shares edges with 2 Mg and 4 Sc, and corners with 3 Ca and 3 Sc (Sc–S–Sc 122°).", "The formation energy is relative to fcc Ca, hcp Mg, hcp Sc (ferromagnetic in r²SCAN, unlike the real metal; the moments lower that metal by about 40 meV per Sc atom) and orthorhombic S₈.", "No moments survive from a start with parallel spins.", "The band gap is direct, at Γ."]}, "run_times": {"relaxation_and_ground_state": ["The learned potential PET-MAD, first guess at the structure, which DFT may not use (14 atoms): 17 s on 4 vCPUs (Intel Xeon).", "r²SCAN single point, 2 runs (14 atoms): 14 s (3×3×3 k-mesh, spin-polarised) and 15 s (5×5×5 k-mesh) on 4 vCPUs (AMD EPYC).", "r²SCAN relaxation (14 atoms, 3×3×3 k-mesh, 5 steps): 18 s on 4 vCPUs (AMD EPYC).", "r²SCAN single point with band energies, 2 runs (14 atoms, 3×3×3 k-mesh): 9 s (bands at 3 k-points) and 18 s (bands at 32 k-points) on 4 vCPUs (AMD EPYC).", "Together these used 6.1 vCPU-minutes."]}}